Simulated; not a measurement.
{"material": "amorphous Al₀.₈La₀.₂O₁.₅ on monolayer WSe₂", "family": "amorphous insulators on monolayer channels", "design": {"channel": "WSe2", "host": "Al", "guest": "La", "share": 0.2, "nitrogen": 0}, "what": "one periodic stack of amorphous Al₀.₈La₀.₂O₁.₅ and monolayer WSe₂, with two interfaces", "formula": "Al43La11W12H8O85Se24", "method": "A stack is periodic, with one perfect trigonal prismatic sheet of 12 formula units between the two faces of a film of the insulator. The film was melted and quenched alone by the learned potential PET-MAD, with every mass set to 25 u, and four hydrogens on each face, which extra anions balance (two H₂O in an oxide). Restraints kept it within 21 Å, the anions apart, and each hydrogen on an anion near its face. That potential, with D3's dispersion, laid the sheet on the film and set the stack's height. Then r²SCAN+rVV10 relaxed its atoms for up to about eight steps at Γ, and r²SCAN at one other k-point lined up the sheet and the film's middle by the potentials at their atoms. The insulator's edges are medians over 6 cells of the glass alone, which PET-MAD quenched and r²SCAN relaxed. They are from PBE0 with 1/ε∞ of exact exchange, in one snapshot of PET-MAD's zero-point and 300 K vibrations. The sheet is cut from the 2H crystal, as r²SCAN+rVV10 relaxes that. Its edges are the free sheet's in HSE06, each moved as spin–orbit coupling moves r²SCAN's. The code is our DFT code, but for the crystal, the spin–orbit shifts and the glass's ε∞, which are VASP's.", "check_against_measurements": {"summary": "This method failed its check, against 20 barriers for holes by photoemission on MoS₂ and WS₂ of one or more layers. A change of insulator was 1.31 eV off (root mean square), where 0.5 was allowed and predicting no change gives 1.28. The values were 1.0 eV off, and the worst, one each of TiO₂ and ZnO, 2.5 eV. Three changes of channel on silica were 0.95 eV off, against 0.57. Six conduction edges by internal photoemission were from 0.4 eV too low to 1.4 eV too high. These figures are from before hydrogen was tethered to the anions in the melt. The channel's gap, which the barrier for electrons subtracts, is unchecked, as are the density, the permittivity and the bonds.", "properties": {}}, "caveats": ["The barriers rest on the dipoles of the film's faces, which the potential and the assumed amount of hydrogen set, and the standard errors leave that out. The potential feels no long-range field, and nothing keeps a film unpolarised. So a stack's barriers are for the film's middle, between faces whose own can differ by 2 eV. An insulator that is grown on a sheet may meet it quite differently, and its screening of the sheet's gap isn't included.", "A stack has a gap if r²SCAN gives it over 0.3 eV at its one k-point. The others are averaged in, and the mean is unsound if they are the majority.", "By our own rule, a cell is partly crystallised if its cations' strongest Bragg peak is over half a perfect crystal's. Glassy ones have 0.15 to 0.4 of it, and some lie between.", "The hybrid's gaps of these glasses can miss those of real films by about 2 eV either way. Silica's is 9.9 eV against a measured 8.9 (Afanas'ev and Stesmans, 2000).", "The quick quench leaves defects in some films, such as molecules of water, or silicon with under four anions."], "this_stack": {"electron_barrier_ev": 1.553, "hole_barrier_ev": 3.41, "r2scan_gap_at_one_k_point_ev": 2.236}, "mean_of_all_stacks": {"electron_barrier_ev": 1.882, "hole_barrier_ev": 3.079, "percent_with_a_gap": 100.0}, "partly_crystallised": false, "strongest_bragg_peak_of_the_cations": 0.168, "closest_pair_across_without_hydrogen": {"atoms": "Se–O", "angstrom": 2.84}, "hydrogens_on_no_anion": 0, "oxygens_with_two_or_more_hydrogens": 1, "quench_ps": 14.1, "structure_from_learned_potential": {"lattice_angstrom": [[11.424, 0.0, 0.0], [-5.712, 9.894, 0.0], [0.0, 0.0, 24.962]], "sites_fractional": [["W", 0.171, 0.664, 0.0735], ["Se", 0.8362, 0.3294, 0.0077], ["Se", 0.8362, 0.3309, 0.1412], ["W", 0.3366, 0.9975, 0.0753], ["Se", 0.0033, 0.6636, 0.0071], ["Se", 0.0054, 0.6644, 0.1392], ["W", 0.1679, 0.1615, 0.0757], ["Se", 0.8359, 0.8299, 0.0074], ["Se", 0.8362, 0.8297, 0.1408], ["W", 0.3351, 0.4966, 0.0749], ["Se", 0.0035, 0.1633, 0.0081], ["Se", 0.0018, 0.1633, 0.1415], ["W", 0.5029, 0.8313, 0.0744], ["Se", 0.1692, 0.4954, 0.0077], ["Se", 0.169, 0.4976, 0.1411], ["W", 0.5029, 0.3283, 0.0753], ["Se", 0.1697, 0.9969, 0.0085], ["Se", 0.1685, 0.995, 0.142], ["W", 0.6701, 0.6637, 0.0743], ["Se", 0.335, 0.328, 0.0105], ["Se", 0.336, 0.3302, 0.1418], ["W", 0.8361, 0.9968, 0.0743], ["Se", 0.5025, 0.663, 0.0083], ["Se", 0.5032, 0.6641, 0.1409], ["W", 0.6691, 0.1632, 0.0747], ["Se", 0.337, 0.8326, 0.008], ["Se", 0.336, 0.8294, 0.1412], ["W", 0.8369, 0.4966, 0.0741], ["Se", 0.5024, 0.1628, 0.008], ["Se", 0.5036, 0.163, 0.1421], ["W", 0.0031, 0.8304, 0.0741], ["Se", 0.6688, 0.4952, 0.0082], ["Se", 0.6696, 0.4971, 0.1404], ["W", 0.0025, 0.3296, 0.0747], ["Se", 0.6695, 0.9971, 0.0075], ["Se", 0.6695, 0.9966, 0.1411], ["O", 0.2707, 0.3356, 0.6113], ["O", 0.8726, 0.9119, 0.6981], ["Al", 0.4439, 0.1556, 0.7221], ["O", 0.0581, 0.3003, 0.7875], ["Al", 0.6854, 0.3763, 0.5952], ["O", 0.8412, 0.1624, 0.696], ["Al", 0.9627, 0.3778, 0.8095], ["Al", 0.6915, 0.4563, 0.3496], ["O", 0.0325, 0.8611, 0.295], ["O", 0.0203, 0.23, 0.4142], ["O", 0.4074, 0.636, 0.4715], ["O", 0.2706, 0.1178, 0.5665], ["Al", 0.9247, 0.1149, 0.5609], ["O", 0.7432, 0.0228, 0.5815], ["La", 0.053, 0.8212, 0.7874], ["O", 0.4598, 0.4207, 0.7981], ["O", 0.7386, 0.2938, 0.5484], ["Al", 0.925, 0.6836, 0.2966], ["La", 0.8176, 0.0128, 0.4394], ["Al", 0.7632, 0.267, 0.7103], ["O", 0.8666, 0.7622, 0.418], ["O", 0.4855, 0.7877, 0.5694], ["O", 0.5205, 0.3467, 0.3428], ["O", 0.4204, 0.2942, 0.7047], ["La", 0.0759, 0.1338, 0.3304], ["O", 0.3635, 0.4796, 0.7072], ["O", 0.1343, 0.3679, 0.3181], ["Al", 0.6655, 0.2992, 0.8183], ["Al", 0.2868, 0.3167, 0.6793], ["Al", 0.8387, 0.6069, 0.4494], ["Al", 0.3597, 0.3059, 0.557], ["O", 0.2793, 0.1004, 0.3244], ["O", 0.764, 0.9943, 0.7795], ["O", 0.2658, 0.8181, 0.3054], ["Al", 0.5241, 0.7991, 0.4981], ["O", 0.2655, 0.2716, 0.3997], ["Al", 0.8163, 0.693, 0.5681], ["O", 0.7583, 0.3649, 0.3124], ["O", 0.9986, 0.6099, 0.3358], ["O", 0.4737, 0.4834, 0.5288], ["Al", 0.2301, 0.6643, 0.8528], ["Al", 0.7051, 0.0562, 0.8346], ["O", 0.5062, 0.3001, 0.5885], ["O", 0.5322, 0.9855, 0.833], ["O", 0.6529, 0.6052, 0.7111], ["O", 0.588, 0.9695, 0.4817], ["O", 0.3527, 0.6631, 0.8067], ["Al", 0.8464, 0.9301, 0.8247], ["O", 0.2562, 0.7621, 0.6351], ["Al", 0.0462, 0.8687, 0.4334], ["O", 0.0642, 0.5294, 0.8418], ["Al", 0.4291, 0.8334, 0.3209], ["Al", 0.0768, 0.6117, 0.5048], ["O", 0.2386, 0.3179, 0.5039], ["Al", 0.7283, 0.7204, 0.3742], ["Al", 0.6001, 0.6094, 0.484], ["O", 0.1318, 0.9413, 0.6898], ["O", 0.7338, 0.8688, 0.3563], ["O", 0.3383, 0.0702, 0.7777], ["O", 0.375, 0.8827, 0.7325], ["O", 0.2861, 0.093, 0.8863], ["Al", 0.5044, 0.4713, 0.7333], ["Al", 0.6654, 0.1039, 0.5353], ["Al", 0.1525, 0.3959, 0.6067], ["O", 0.9175, 0.3877, 0.7405], ["O", 0.0068, 0.4468, 0.4756], ["O", 0.9408, 0.684, 0.8686], ["O", 0.7707, 0.4611, 0.411], ["O", 0.0227, 0.0115, 0.8171], ["O", 0.0125, 0.0541, 0.605], ["O", 0.745, 0.602, 0.5064], ["O", 0.6143, 0.2176, 0.75], ["O", 0.3296, 0.6824, 0.9087], ["Al", 0.2523, 0.88, 0.684], ["O", 0.0458, 0.0216, 0.4092], ["Al", 0.0172, 0.2889, 0.7179], ["La", 0.5189, 0.7239, 0.8753], ["O", 0.4475, 0.9174, 0.3832], ["Al", 0.1292, 0.1901, 0.4518], ["O", 0.4245, 0.6813, 0.3177], ["Al", 0.6426, 0.8556, 0.6021], ["O", 0.5927, 0.5961, 0.4128], ["O", 0.2599, 0.5426, 0.57], ["O", 0.8026, 0.7638, 0.8111], ["O", 0.6689, 0.7863, 0.4964], ["O", 0.0031, 0.5257, 0.567], ["Al", 0.7714, 0.6158, 0.8452], ["Al", 0.3775, 0.2241, 0.3754], ["O", 0.7494, 0.9552, 0.8754], ["O", 0.0074, 0.0754, 0.5073], ["O", 0.3403, 0.3578, 0.8862], ["O", 0.9994, 0.2886, 0.5772], ["O", 0.718, 0.7512, 0.6059], ["O", 0.8738, 0.5776, 0.2407], ["O", 0.4448, 0.153, 0.4183], ["Al", 0.3072, 0.7196, 0.5769], ["O", 0.7891, 0.2422, 0.8321], ["O", 0.2455, 0.741, 0.5166], ["O", 0.8354, 0.1726, 0.5042], ["La", 0.5806, 0.1377, 0.3501], ["O", 0.1884, 0.5914, 0.3928], ["O", 0.6339, 0.8541, 0.6754], ["Al", 0.1953, 0.9251, 0.3209], ["La", 0.9623, 0.3946, 0.3841], ["Al", 0.3282, 0.497, 0.5146], ["O", 0.7772, 0.1245, 0.3609], ["O", 0.5385, 0.2712, 0.864], ["La", 0.3491, 0.5267, 0.3769], ["O", 0.6247, 0.5719, 0.8838], ["O", 0.1132, 0.7136, 0.7204], ["Al", 0.7712, 0.9902, 0.7108], ["Al", 0.16, 0.7073, 0.3608], ["O", 0.1536, 0.9584, 0.4873], ["Al", 0.7292, 0.9889, 0.314], ["Al", 0.3831, 0.9428, 0.7986], ["O", 0.4943, 0.0568, 0.5546], ["O", 0.7448, 0.3385, 0.6541], ["Al", 0.415, 0.1183, 0.5951], ["Al", 0.5081, 0.4076, 0.8629], ["La", 0.3568, 0.9579, 0.4654], ["O", 0.3927, 0.0583, 0.6616], ["Al", 0.9144, 0.3501, 0.5323], ["O", 0.1188, 0.1926, 0.7023], ["La", 0.9703, 0.5638, 0.6542], ["O", 0.8691, 0.0476, 0.27], ["O", 0.1112, 0.4261, 0.6713], ["O", 0.5754, 0.9647, 0.2893], ["O", 0.0093, 0.6881, 0.4649], ["Al", 0.7226, 0.7523, 0.6773], ["Al", 0.0408, 0.0186, 0.6703], ["O", 0.1655, 0.857, 0.389], ["La", 0.3023, 0.6503, 0.7211], ["O", 0.783, 0.5521, 0.6068], ["O", 0.982, 0.8198, 0.5695], ["O", 0.2363, 0.8213, 0.8342], ["O", 0.7497, 0.4731, 0.8106], ["Al", 0.0869, 0.9908, 0.5476], ["La", 0.2181, 0.2093, 0.81], ["O", 0.7579, 0.6261, 0.3253], ["H", 0.8023, 0.4155, 0.2797], ["H", 0.8605, 0.0002, 0.237], ["H", 0.8013, 0.5711, 0.219], ["H", 0.1454, 0.4124, 0.2841], ["H", 0.2619, 0.9988, 0.8853], ["H", 0.9706, 0.6177, 0.871], ["H", 0.3151, 0.3294, 0.923], ["H", 0.3868, 0.1466, 0.8808]]}, "structure_after_r2scan": {"lattice_angstrom": [[11.424, 0.0, 0.0], [-5.712, 9.894, 0.0], [0.0, 0.0, 24.962]], "sites_fractional": [["W", 0.1875, 0.6392, 0.0757], ["Se", 0.8526, 0.3047, 0.0094], ["Se", 0.8531, 0.3063, 0.1434], ["W", 0.3528, 0.9726, 0.0778], ["Se", 0.0206, 0.6389, 0.0086], ["Se", 0.0221, 0.6381, 0.1425], ["W", 0.1844, 0.1366, 0.0772], ["Se", 0.8532, 0.8051, 0.009], ["Se", 0.8521, 0.8045, 0.1429], ["W", 0.3517, 0.4719, 0.0764], ["Se", 0.0195, 0.1383, 0.0095], ["Se", 0.0184, 0.1383, 0.1435], ["W", 0.5186, 0.806, 0.0767], ["Se", 0.1855, 0.4713, 0.0089], ["Se", 0.1861, 0.4725, 0.1433], ["W", 0.5194, 0.304, 0.0765], ["Se", 0.186, 0.971, 0.0104], ["Se", 0.1842, 0.9702, 0.1444], ["W", 0.6859, 0.6386, 0.0757], ["Se", 0.3514, 0.3029, 0.0114], ["Se", 0.3524, 0.3051, 0.1435], ["W", 0.8522, 0.9714, 0.0761], ["Se", 0.5184, 0.6391, 0.0095], ["Se", 0.5194, 0.6386, 0.143], ["W", 0.6858, 0.1387, 0.0768], ["Se", 0.3531, 0.8089, 0.01], ["Se", 0.3523, 0.8045, 0.1441], ["W", 0.854, 0.4726, 0.076], ["Se", 0.5186, 0.1372, 0.0097], ["Se", 0.5203, 0.1393, 0.1443], ["W", 0.0192, 0.8039, 0.0765], ["Se", 0.6859, 0.471, 0.0091], ["Se", 0.6854, 0.4709, 0.1419], ["W", 0.0195, 0.3053, 0.0764], ["Se", 0.6855, 0.9724, 0.0095], ["Se", 0.6858, 0.9717, 0.1434], ["O", 0.2673, 0.3426, 0.6113], ["O", 0.8675, 0.9156, 0.6966], ["Al", 0.4367, 0.1576, 0.7227], ["O", 0.0537, 0.3039, 0.7869], ["Al", 0.6814, 0.3834, 0.5956], ["O", 0.8356, 0.166, 0.6956], ["Al", 0.9575, 0.3803, 0.8095], ["Al", 0.6905, 0.4674, 0.3481], ["O", 0.033, 0.8789, 0.2965], ["O", 0.0159, 0.2366, 0.4131], ["O", 0.4017, 0.6415, 0.4705], ["O", 0.2668, 0.1251, 0.5664], ["Al", 0.9202, 0.1215, 0.5605], ["O", 0.7387, 0.028, 0.5808], ["La", 0.0542, 0.8289, 0.7889], ["O", 0.4559, 0.4254, 0.7991], ["O", 0.7342, 0.3009, 0.5488], ["Al", 0.9236, 0.7015, 0.2959], ["La", 0.8123, 0.0209, 0.4392], ["Al", 0.7571, 0.2702, 0.7103], ["O", 0.8626, 0.7698, 0.4177], ["O", 0.4802, 0.7929, 0.5688], ["O", 0.519, 0.358, 0.3417], ["O", 0.4142, 0.297, 0.7056], ["La", 0.0733, 0.1366, 0.3289], ["O", 0.358, 0.4822, 0.7082], ["O", 0.1301, 0.3714, 0.3163], ["Al", 0.6595, 0.2987, 0.8187], ["Al", 0.2819, 0.3205, 0.6791], ["Al", 0.8357, 0.6139, 0.4486], ["Al", 0.3562, 0.3129, 0.5568], ["O", 0.2838, 0.1101, 0.3246], ["O", 0.759, 0.9946, 0.7784], ["O", 0.2624, 0.8256, 0.3042], ["Al", 0.5185, 0.8047, 0.4973], ["O", 0.2624, 0.2784, 0.3995], ["Al", 0.8132, 0.6993, 0.5672], ["O", 0.7551, 0.3759, 0.3094], ["O", 0.9945, 0.6213, 0.3327], ["O", 0.4695, 0.4898, 0.5281], ["Al", 0.2284, 0.6644, 0.8526], ["Al", 0.7009, 0.0569, 0.8338], ["O", 0.5022, 0.3072, 0.5889], ["O", 0.5292, 0.99, 0.8317], ["O", 0.6471, 0.6101, 0.7117], ["O", 0.5825, 0.9753, 0.4816], ["O", 0.35, 0.6644, 0.8054], ["Al", 0.8434, 0.9323, 0.8235], ["O", 0.2503, 0.7654, 0.6348], ["Al", 0.0428, 0.876, 0.4329], ["O", 0.0622, 0.5301, 0.8424], ["Al", 0.4257, 0.8411, 0.3198], ["Al", 0.0731, 0.6191, 0.5037], ["O", 0.2339, 0.3241, 0.5033], ["Al", 0.7241, 0.7293, 0.3742], ["Al", 0.5963, 0.6153, 0.4836], ["O", 0.128, 0.9474, 0.6886], ["O", 0.7305, 0.8785, 0.3565], ["O", 0.3311, 0.0713, 0.7781], ["O", 0.3674, 0.8858, 0.7324], ["O", 0.2763, 0.0985, 0.8877], ["Al", 0.4996, 0.4739, 0.7338], ["Al", 0.6605, 0.1104, 0.5351], ["Al", 0.1483, 0.4016, 0.606], ["O", 0.9127, 0.3901, 0.7403], ["O", 0.9999, 0.4539, 0.4743], ["O", 0.9402, 0.6853, 0.8688], ["O", 0.7693, 0.47, 0.4091], ["O", 0.0201, 0.0179, 0.816], ["O", 0.009, 0.0621, 0.6045], ["O", 0.7412, 0.6074, 0.5057], ["O", 0.6078, 0.22, 0.75], ["O", 0.3289, 0.6781, 0.9079], ["Al", 0.2461, 0.8841, 0.6834], ["O", 0.0414, 0.0283, 0.4082], ["Al", 0.012, 0.2928, 0.7173], ["La", 0.5169, 0.7198, 0.8738], ["O", 0.4434, 0.9258, 0.3817], ["Al", 0.125, 0.1967, 0.4509], ["O", 0.4234, 0.6898, 0.3172], ["Al", 0.6383, 0.8601, 0.6008], ["O", 0.5889, 0.6035, 0.4123], ["O", 0.2556, 0.5483, 0.5693], ["O", 0.8043, 0.7668, 0.8112], ["O", 0.6633, 0.7918, 0.4962], ["O", 0.0005, 0.533, 0.566], ["Al", 0.7717, 0.6175, 0.8449], ["Al", 0.3782, 0.236, 0.3755], ["O", 0.7454, 0.9553, 0.8741], ["O", 0.0025, 0.0826, 0.5066], ["O", 0.3409, 0.3665, 0.8879], ["O", 0.995, 0.2956, 0.5764], ["O", 0.7131, 0.7555, 0.6048], ["O", 0.8689, 0.6097, 0.2363], ["O", 0.4483, 0.1654, 0.4174], ["Al", 0.3019, 0.7249, 0.5761], ["O", 0.7848, 0.243, 0.8316], ["O", 0.2422, 0.7482, 0.5157], ["O", 0.8298, 0.1802, 0.5035], ["La", 0.5731, 0.1467, 0.3456], ["O", 0.1826, 0.5973, 0.3909], ["O", 0.628, 0.8564, 0.6744], ["Al", 0.1958, 0.9351, 0.3212], ["La", 0.9574, 0.3989, 0.3825], ["Al", 0.3238, 0.503, 0.5138], ["O", 0.7687, 0.1332, 0.3612], ["O", 0.5332, 0.2718, 0.8646], ["La", 0.3449, 0.5335, 0.3756], ["O", 0.6257, 0.5736, 0.8839], ["O", 0.1046, 0.7188, 0.7199], ["Al", 0.7656, 0.9932, 0.7095], ["Al", 0.1548, 0.7137, 0.3591], ["O", 0.1515, 0.9691, 0.4861], ["Al", 0.7246, 0.9981, 0.3142], ["Al", 0.3788, 0.9459, 0.7988], ["O", 0.49, 0.0639, 0.5542], ["O", 0.7391, 0.344, 0.6547], ["Al", 0.4107, 0.1251, 0.595], ["Al", 0.5064, 0.41, 0.8633], ["La", 0.3556, 0.9683, 0.4642], ["O", 0.3881, 0.063, 0.6614], ["Al", 0.9096, 0.3574, 0.5315], ["O", 0.1135, 0.1974, 0.7019], ["La", 0.9659, 0.5662, 0.6545], ["O", 0.8667, 0.0582, 0.2715], ["O", 0.1064, 0.4307, 0.6709], ["O", 0.5716, 0.972, 0.2877], ["O", 0.0062, 0.6969, 0.4642], ["Al", 0.7175, 0.7552, 0.6761], ["Al", 0.0361, 0.0239, 0.6696], ["O", 0.1624, 0.8637, 0.3885], ["La", 0.2994, 0.6547, 0.7199], ["O", 0.7805, 0.5598, 0.6071], ["O", 0.9775, 0.8287, 0.5676], ["O", 0.2345, 0.8218, 0.8347], ["O", 0.7452, 0.4728, 0.8106], ["Al", 0.0837, 0.9995, 0.5467], ["La", 0.2126, 0.2201, 0.8113], ["O", 0.7552, 0.6374, 0.3247], ["H", 0.802, 0.4247, 0.2772], ["H", 0.8578, 0.0314, 0.2345], ["H", 0.7796, 0.5897, 0.2263], ["H", 0.1397, 0.4138, 0.2819], ["H", 0.249, 0.0037, 0.8897], ["H", 0.9711, 0.6197, 0.8713], ["H", 0.3153, 0.3331, 0.924], ["H", 0.3768, 0.1481, 0.8822]]}, "definitions": "The barrier for holes is the channel's valence edge less the insulator's, and that for electrons is the insulator's conduction edge less the channel's. By our own rule, the glass's valence edge passes over one filled level for every 20 anions, which in oxides usually puts it 0.2 to 0.7 eV under the highest, and with nitrogen can put it further. Its conduction edge passes over up to as many empty levels that are spread over fewer than ten atoms.", "run_times": ["r²SCAN and HSE06 on the channel in our DFT code, 2 runs (3 to 12 atoms): 24 to 45 s each on 16 vCPUs (AMD EPYC, Intel Xeon).", "melt, quench and vibrations of the glass with PET-MAD, 6 runs (115 atoms): 1,783 to 2,730 s each on 4 vCPUs (AMD EPYC).", "r²SCAN relaxation of the glass in our DFT code, 6 runs (115 atoms): 101 to 402 s each on 16 vCPUs (AMD EPYC, Intel Xeon).", "levels of the glass in our DFT code, once with HSE06 and twice with dielectric-dependent PBE0, 6 runs (115 atoms): 206 to 384 s each on 16 vCPUs (AMD EPYC, Intel Xeon).", "melt and quench of the film with PET-MAD, 16 runs (147 atoms): 1,744 to 4,597 s each on 4 vCPUs (AMD EPYC).", "relaxation of the sheet on the film with PET-MAD and D3, 16 runs (183 atoms): 332 to 1,284 s each on 4 vCPUs (AMD EPYC, Intel Xeon).", "r²SCAN+rVV10 relaxation of the stack in our DFT code, 16 runs (183 atoms): 75 to 188 s each on 16 vCPUs (AMD EPYC, Intel Xeon)."]}